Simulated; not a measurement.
{"formula": "Ca2MnPuO6", "space_group": "R-3", "property": "relaxed structure and formation energy", "method": {"name": "r²SCAN+U (U = 1.7 eV on Mn)", "program": "dft", "known_error": "On oxides and halides with a U in our tests, it missed measured formation enthalpies by 0.03 eV per atom and volumes by 1% on average."}, "notes": ["A learned potential took the relaxation's first steps, and DFT finished it. No distortion of lower symmetry was looked for, except any that an order of spins or orbitals brings, so the crystal may be unstable against one.", "The values with spin–orbit coupling rest on a further run, with no atom moved and the spins started along c. All the others leave it out. With Pa to Cm we haven't tested the coupling's effect on the formation energy against measurement, and it can differ much between functionals and between programs.", "The hull is built from a list of measured and predicted phases of these elements, in the same method. Most of those were relaxed by a learned potential and then loosely by DFT, which in a few left the potential's cell as it was.", "The energies of the metals with a U, and of O₂, F₂ and Cl₂, each have a shift that is fitted to measured formation enthalpies.", "The density takes Pu's mass number as 244.", "Through its 9 O, Ca shares faces with 1 Mn and 1 Pu, edges with 6 Ca, 3 Mn and 3 Pu, and corners with 6 Ca. Through its 6 O, Mn shares faces with 2 Ca, edges with 6 Ca, and corners with 6 Pu. Through its 6 O, Pu shares faces with 2 Ca, edges with 6 Ca, and corners with 6 Mn.", "Our list of phases has no other structure of this formula, so none was compared.", "A partly filled 5f shell has several states in r²SCAN, and a calculation can end in one that is up to 0.1 eV per atom above the lowest, with another gap and another ranking of the magnetic orders.", "The moments on plutonium are the spins alone, without the orbital moment, which opposes the spin and is usually as large or larger. The real moments on plutonium, and their order, may be quite different, or they may vanish.", "Plutonium has no stable isotope, so this crystal is radioactive.", "With spin–orbit coupling a gap in r²SCAN+U is usually too narrow, so it needn't be nearer the real one than the gap without.", "r²SCAN+U can choose the wrong magnetic order, or give one to a crystal that really has none."], "values": {"formation_energy_eV_per_atom": -2.961, "energy_above_hull_meV_per_atom": 91, "band_gap_eV": 0.79, "gap_is_direct": true, "least_direct_gap_eV": 0.79, "density_g_per_cm3": 6.26, "volume_Å3_per_atom": 12.6, "magnetic_order": "ferromagnetic", "kind_of_order_is_decided_in_this_method": true, "net_moment_μB_per_formula_unit": 7.0, "formation_energy_with_spin_orbit_eV_per_atom": -2.985, "band_gap_with_spin_orbit_eV": 0.64, "dimensions_of_bonding": 3, "is_polar": false, "nearest_neighbours_Å": {"Mn–O": 1.93, "Pu–O": 2.18, "Ca–O": 2.34}, "neighbours": {"Ca": "9 O (3 at 2.34, 3 at 2.57 and 3 at 3.10 Å) [3 more O at 3.38 Å]", "Mn": "6 O at 1.93 Å [MnO₆ octahedron]", "Pu": "6 O at 2.18 Å [PuO₆ octahedron, angles 84 to 96°]", "O": "1 Mn at 1.93 Å, 1 Pu at 2.18 Å and 3 Ca (1 at 2.34, 1 at 2.57 and 1 at 3.10 Å)"}, "shortest_distances_of_other_pairs_Å": {"Ca–Mn": 3.15, "Ca–Pu": 3.4, "Ca–Ca": 3.74, "Mn–Pu": 3.98}, "lowest_mixture_of_other_formulas": [{"formula": "Ca2MnO4", "space_group": "I4_1/acd", "share_of_atoms": 0.7, "formation_energy_eV_per_atom": -2.784, "structure_is_from": "the Materials Project"}, {"formula": "PuO2", "space_group": "Fm-3m", "share_of_atoms": 0.3, "formation_energy_eV_per_atom": -3.679, "structure_is_from": "the Materials Project"}], "energy_above_that_mixture_meV_per_atom": 91}, "structure": {"cell": {"a": 5.686, "c": 13.505}, "sites": [["Ca", "6c", 0, 0, 0.2332], ["Mn", "3a", 0, 0, 0], ["Pu", "3b", 0, 0, 0.5], ["O", "18f", 0.0309, 0.4233, 0.7495]], "relaxed_in": "r²SCAN+U (U = 1.7 eV on Mn)", "before_relaxation": {"source": "a calculated one from the Alexandria database", "space_group": "R-3", "cell": {"a": 5.763, "c": 14.099}, "sites": [["Ca", "6c", 0, 0, 0.2287], ["Mn", "3a", 0, 0, 0], ["Pu", "3b", 0, 0, 0.5], ["O", "18f", 0.0044, 0.4047, 0.7549]]}}, "notes_on_the_results": {"notes": ["The formation energy is relative to fcc Ca, Mn's fitted energy, distorted δ-Pu (not its usual form, antiferromagnetic in r²SCAN, unlike the real metal) and O₂'s fitted energy.", "Occupations of the d shells' natural orbitals, out of 1 for each spin, with U = 1.7 eV on Mn: Mn, majority 0.99 × 3, 0.56 × 2 and minority 0.28 × 2, 0.11, 0.10 × 2.", "The band gap is direct, at the zone-boundary point k = (0, 0.5, 1). Both edges of the gap belong to the majority spin. r²SCAN puts the filled 5f levels of plutonium too high and the empty ones too low, so the real gap may be much wider than r²SCAN's, as it was by 1.5 to 2 eV in our tests of three dioxides. Here k is in the reciprocal axes of the conventional cell."]}, "run_times": {"relaxation_and_ground_state": ["The learned potential PET-OMat, first guess at the structure, which DFT may not use (10 atoms): 8 s on 4 vCPUs (Intel Xeon).", "r²SCAN+U single point, 10 runs (spin-polarised): from 31 s (10 atoms, 128 k-points, light settings) to 72 s (10 atoms, 4×4×4 k-mesh) on 4 vCPUs (Intel Xeon), summing to 8.3 min.", "r²SCAN+U single point, 10 runs (spin-polarised): from 16 s (10 atoms, 4×4×4 k-mesh) to 4.3 min (40 atoms, 128 k-points) on 16 vCPUs, summing to 8.7 min.", "r²SCAN+U search for the lowest filling of the orbitals (10 atoms, 3×3×3 k-mesh, spin-polarised, light settings): 70 s on 4 vCPUs (Intel Xeon).", "r²SCAN+U relaxation, 4 runs (spin-polarised): from 57 s (10 atoms, 5×5×5 k-mesh, 10 steps) to 21 min (20 atoms, 72 k-points, 10 steps) on 16 vCPUs, summing to 32 min.", "r²SCAN+U relaxation, with its SCF unconverged (20 atoms, 72 k-points, spin-polarised): 4.2 min on 16 vCPUs (Intel Xeon).", "r²SCAN+U single point with band energies, 2 runs (10 atoms, 8×8×8 k-mesh, spin-polarised): 27 s (bands at 173 k-points) and 28 s (bands at 11 k-points) on 16 vCPUs (AMD EPYC).", "r²SCAN+U single point with band energies (10 atoms, 98 k-points, bands at 15 k-points, spin-polarised): 40 s on 4 vCPUs (Intel Xeon).", "r²SCAN+U+SOC single point with band energies, 2 runs (10 atoms, 98 k-points): 30 s (bands at 15 k-points) and 73 s (with a search for the band edges over many further k-points) on 16 vCPUs.", "Together these used 13 vCPU-hours."]}}